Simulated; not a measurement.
{"formula": "Sc3Hf3MnSb2", "space_group": "P-62m", "property": "electric field gradients and quadrupole couplings", "method": {"name": "r²SCAN", "program": "dft", "known_error": "In our tests on 74 crystals, none a known magnet or with a U, 83 quadrupole couplings lay typically 10% from the measured ones, but small ones can be far off, and in four salts with nearly degenerate d orbitals Fe's Mössbauer splittings were mostly 1.6 to 3 times too large."}, "notes": ["The gradients are for atoms at rest. Vzz is the tensor's principal value of largest size. A coupling is the size of eQVzz/h, for the isotope's tabulated quadrupole moment Q (Stone, IAEA, INDC(NDS)-0833, 2021).", "Spin–orbit coupling is left out, which can move the gradients at and beside Hf and Sb. In our tests it moved some heavy elements' by next to nothing, and Bi's in Bi₂Se₃ by over half.", "The gradients are those of the magnetic state, whose order, uneven filling of the orbitals or slight distortion can give a site a gradient or an asymmetry that the structure's symmetry forbids. Where it makes a site's atoms differ, the largest is given. An NQR line leaves out the hyperfine field of that order, which would split it.", "The remaining notes are on the crystal's structure and ground state.", "r²SCAN can give a metal moments that are too large, or that the real one lacks, and can choose the wrong order."], "caution": "Some of these results are doubtful; see the notes after them.", "values": {"sites": {"Sc": {"Vzz_1e21_V_per_m2": -3.2, "asymmetry": 0.54, "isotope": "45Sc", "quadrupole_coupling_size_MHz": 17.0, "highest_NQR_line_MHz": 3.54}, "Hf": {"Vzz_1e21_V_per_m2": -5.94, "asymmetry": 0.59, "isotope": "177Hf", "quadrupole_coupling_size_MHz": 484, "highest_NQR_line_MHz": 99.8}, "Mn": {"Vzz_1e21_V_per_m2": -0.93, "asymmetry": 0.0, "isotope": "55Mn", "quadrupole_coupling_size_MHz": 7.38, "highest_NQR_line_MHz": 2.22}, "Sb": {"Vzz_1e21_V_per_m2": 0.8, "asymmetry": 0.0, "Vzz_axis": "along c", "isotope": "121Sb", "quadrupole_coupling_size_MHz": 10.5, "highest_NQR_line_MHz": 3.14}}}, "structure": {"cell": {"a": 7.618, "c": 3.949}, "sites": [["Sc", "3f", 0.3959, 0, 0], ["Hf", "3g", 0.7693, 0, 0.5], ["Mn", "1a", 0, 0, 0], ["Sb", "2d", "1/3", "2/3", 0.5]], "relaxed_in": "r²SCAN", "starting_structure": "a calculated one from the Open Quantum Materials Database"}, "ground_state": {"method": "r²SCAN", "program": "dft", "energy_above_hull_meV_per_atom": 50, "magnetic_order": "ferromagnetic"}, "notes_on_the_results": {"notes": ["By Löwdin's projections, Sb's p orbital along the axis of Vzz holds 1.34 electrons, and the two across it 1.35 each on average. These counts move charge from anions to cations, so they compare only between sites with like neighbours, and to about 0.03 electron. In our tests an imbalance of under 0.2 electron followed the gradient poorly.", "At Sc, Hf and Mn, a coarser mesh of k-points may change the gradient by up to a quarter, or by 0.04 × 10²¹ V/m² where it is small."]}, "run_times": {"this_property": ["r²SCAN single point with electric field gradients, 2 runs (9 atoms, spin-polarised): 86 s (1,296 k-points) and 1.9 min (2,541 k-points) on 16 vCPUs (AMD EPYC).", "r²SCAN single point (9 atoms, 624 k-points, spin-polarised): 3.3 min on 4 vCPUs (AMD EPYC).", "Together these used 67 vCPU-minutes."]}}